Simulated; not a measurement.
{"material": "amorphous Zr₀.₆Ta₀.₄O₂.₂ on GaP", "family": "amorphous insulators on silicon, germanium and other cubic channels", "design": {"channel": "GaP", "host": "Zr", "guest": "Ta", "share": 0.4, "nitrogen": 0}, "what": "one periodic stack of amorphous Zr₀.₆Ta₀.₄O₂.₂ and GaP(001), with two interfaces", "formula": "Ga48Ta14Zr21O89P40", "method": "A stack is periodic, with two abrupt interfaces on GaP(001), and has no native oxide, interlayer, hydrogen or fixed charge. Both of the channel's faces end in Ga. The insulator has just enough extra anions to take the electrons of the faces' cut bonds. The insulator was melted and quenched between the faces by the learned potential PET-MAD, with every mass set to 25 u, under restraints that keep the channel whole, its back bonds free of anions, the anions apart and the film unpolarised. Then r²SCAN relaxed it for up to about eight steps at one k-point, with the channel's inner planes held, and lined up the two sides by the potentials at their atoms. The insulator's edges are medians over 6 cells of the glass alone, which PET-MAD quenched and r²SCAN relaxed. They are from PBE0 with 1/ε∞ of exact exchange, in one snapshot of PET-MAD's zero-point and 300 K vibrations. The channel's edges are HSE06's at r²SCAN's lattice, with the valence edge raised as spin–orbit coupling raises r²SCAN's. The code is our DFT code, but for the channel's lattice and spin–orbit shift and the glass's ε∞, which are VASP's.", "check_against_measurements": {"summary": "This method failed its check, against internal photoemission from one group on 12 channels and photoemission from seven groups on silicon. Between channels, a change in the insulator's conduction edge over the channel's valence edge was 0.68 eV off (root mean square), where 0.5 was allowed and predicting no change gives 0.70. A change of insulator was 0.69 eV off for electrons, against 0.64, and 0.87 for holes, against 0.92. Without silica, both were about twice as far off as predicting no change. Against internal photoemission, the conduction edges of insulators other than silica lay 0.5 eV too low on silicon, on average, and 0.5 eV too high on germanium. Barriers for holes were 0.7 eV too high on average, and Al₂O₃'s and HfO₂'s on silicon 0.9 to 2.3 eV too high. Nine of the alloy channels weren't compared, SiGe among them. The channel's gap, which the barrier for electrons subtracts, is unchecked, as are the density, the permittivity and the bonds.", "properties": {}}, "caveats": ["The potential feels no long-range field, and it sets where the ions near the interface end up, and so the interface's dipole. Melting eight pairs again in r²SCAN moved their mean barriers by up to 0.7 eV, and the standard errors leave that out.", "A stack has a gap if r²SCAN gives it over 0.3 eV at its one k-point. The others are averaged in, and the mean is unsound if they are the majority.", "By our own rule, a cell is partly crystallised if its cations' strongest Bragg peak is over half a perfect crystal's. Glassy ones have 0.15 to 0.4 of it, and some lie between.", "The hybrid's gaps of these glasses can miss those of real films by about 2 eV either way. Silica's is 9.9 eV against a measured 8.9 (Afanas'ev and Stesmans, 2000)."], "this_stack": {"electron_barrier_ev": 0.565, "hole_barrier_ev": 2.686, "r2scan_gap_at_one_k_point_ev": 2.153}, "mean_of_all_stacks": {"electron_barrier_ev": 0.908, "hole_barrier_ev": 2.342, "percent_with_a_gap": 100.0}, "partly_crystallised": false, "strongest_bragg_peak_of_the_cations": 0.251, "mean_atom_of_the_channel_faces": {"bonds_to_insulator_anions": 2.188, "bonds_to_insulator_cations": 0.0, "bonds_along_the_face": 0.0, "share_with_under_four_bonds": 0.0}, "largest_force_left_ev_angstrom": 0.118, "quench_ps": 14.1, "structure_from_learned_potential": {"lattice_angstrom": [[10.9, 0.0, 0.0], [0.0, 10.9, 0.0], [0.0, 0.0, 30.396]], "sites_fractional": [["Ga", 0.9785, 0.9699, 0.4495], ["Ga", 0.2573, 0.2409, 0.4466], ["Ga", 0.0172, 0.5134, 0.4464], ["Ga", 0.2335, 0.7179, 0.4442], ["Ga", 0.4651, 0.9439, 0.454], ["Ga", 0.7941, 0.2989, 0.4534], ["Ga", 0.5568, 0.5516, 0.4518], ["Ga", 0.7693, 0.749, 0.4449], ["P", 0.1293, 0.3686, 0.4042], ["P", 0.3781, 0.1047, 0.4071], ["P", 0.1208, 0.8678, 0.4039], ["P", 0.3897, 0.6211, 0.4036], ["P", 0.6363, 0.3843, 0.4092], ["P", 0.8823, 0.1337, 0.4096], ["P", 0.6209, 0.867, 0.4061], ["P", 0.8856, 0.6247, 0.3993], ["Ga", 0.0025, 0.2485, 0.3593], ["Ga", 0.2468, 0.9959, 0.3595], ["Ga", 0.002, 0.7522, 0.3561], ["Ga", 0.2555, 0.497, 0.3602], ["Ga", 0.5025, 0.2479, 0.3628], ["Ga", 0.748, 0.0046, 0.3628], ["Ga", 0.5001, 0.7506, 0.3576], ["Ga", 0.7523, 0.5014, 0.3585], ["P", 0.125, 0.125, 0.3138], ["P", 0.375, 0.375, 0.3138], ["P", 0.125, 0.625, 0.3138], ["P", 0.375, 0.875, 0.3138], ["P", 0.625, 0.125, 0.3138], ["P", 0.875, 0.375, 0.3138], ["P", 0.625, 0.625, 0.3138], ["P", 0.875, 0.875, 0.3138], ["Ga", 0.0, 0.0, 0.269], ["Ga", 0.25, 0.25, 0.269], ["Ga", 0.0, 0.5, 0.269], ["Ga", 0.25, 0.75, 0.269], ["Ga", 0.5, 0.0, 0.269], ["Ga", 0.75, 0.25, 0.269], ["Ga", 0.5, 0.5, 0.269], ["Ga", 0.75, 0.75, 0.269], ["P", 0.125, 0.375, 0.2241], ["P", 0.375, 0.125, 0.2241], ["P", 0.125, 0.875, 0.2241], ["P", 0.375, 0.625, 0.2241], ["P", 0.625, 0.375, 0.2241], ["P", 0.875, 0.125, 0.2241], ["P", 0.625, 0.875, 0.2241], ["P", 0.875, 0.625, 0.2241], ["Ga", 0.0, 0.25, 0.1793], ["Ga", 0.25, 0.0, 0.1793], ["Ga", 0.0, 0.75, 0.1793], ["Ga", 0.25, 0.5, 0.1793], ["Ga", 0.5, 0.25, 0.1793], ["Ga", 0.75, 0.0, 0.1793], ["Ga", 0.5, 0.75, 0.1793], ["Ga", 0.75, 0.5, 0.1793], ["P", 0.125, 0.125, 0.1345], ["P", 0.375, 0.375, 0.1345], ["P", 0.125, 0.625, 0.1345], ["P", 0.375, 0.875, 0.1345], ["P", 0.625, 0.125, 0.1345], ["P", 0.875, 0.375, 0.1345], ["P", 0.625, 0.625, 0.1345], ["P", 0.875, 0.875, 0.1345], ["Ga", 0.0006, 0.0008, 0.0893], ["Ga", 0.2506, 0.2451, 0.0903], ["Ga", 0.9974, 0.5011, 0.0888], ["Ga", 0.2486, 0.7528, 0.0874], ["Ga", 0.4977, 0.0007, 0.0881], ["Ga", 0.746, 0.2545, 0.0893], ["Ga", 0.4972, 0.504, 0.0888], ["Ga", 0.7496, 0.7485, 0.0893], ["P", 0.1186, 0.3627, 0.0471], ["P", 0.3668, 0.1237, 0.0408], ["P", 0.1341, 0.8901, 0.0428], ["P", 0.3665, 0.6206, 0.041], ["P", 0.6349, 0.3942, 0.0448], ["P", 0.864, 0.119, 0.0471], ["P", 0.6267, 0.8762, 0.0453], ["P", 0.8699, 0.6216, 0.0425], ["Ga", 0.9887, 0.2394, 0.0025], ["Ga", 0.226, 0.0358, 0.9833], ["Ga", 0.9924, 0.7669, 0.0073], ["Ga", 0.2526, 0.4622, 0.0001], ["Ga", 0.497, 0.2691, 0.0097], ["Ga", 0.7676, 0.9837, 0.995], ["Ga", 0.5081, 0.7478, 0.0007], ["Ga", 0.737, 0.5269, 0.9836], ["Ta", 0.0245, 0.5423, 0.9219], ["Ta", 0.3665, 0.3264, 0.835], ["O", 0.9526, 0.969, 0.7603], ["O", 0.3365, 0.826, 0.4753], ["O", 0.8753, 0.8807, 0.8845], ["O", 0.3959, 0.8333, 0.9655], ["O", 0.4122, 0.2963, 0.8946], ["O", 0.9072, 0.5666, 0.7606], ["O", 0.6255, 0.1556, 0.8905], ["O", 0.2491, 0.4375, 0.5468], ["Zr", 0.2847, 0.6053, 0.8486], ["Zr", 0.9916, 0.0135, 0.9159], ["O", 0.7116, 0.2113, 0.604], ["O", 0.8071, 0.2838, 0.8772], ["O", 0.9408, 0.7117, 0.6593], ["O", 0.3365, 0.3062, 0.7702], ["O", 0.7611, 0.8453, 0.8064], ["O", 0.0406, 0.1721, 0.889], ["O", 0.1714, 0.1736, 0.6077], ["Zr", 0.5095, 0.3289, 0.632], ["O", 0.4793, 0.5484, 0.5071], ["Ta", 0.0917, 0.8037, 0.647], ["O", 0.2505, 0.6709, 0.7873], ["O", 0.6449, 0.438, 0.7508], ["O", 0.4094, 0.1244, 0.7266], ["O", 0.1548, 0.4968, 0.722], ["Zr", 0.4731, 0.4534, 0.9193], ["O", 0.9885, 0.4384, 0.8755], ["O", 0.6323, 0.7655, 0.8753], ["Zr", 0.2654, 0.984, 0.8718], ["Zr", 0.5185, 0.0387, 0.9254], ["O", 0.8421, 0.8842, 0.4714], ["O", 0.1444, 0.7666, 0.7144], ["O", 0.3894, 0.659, 0.7062], ["O", 0.5004, 0.3328, 0.5653], ["O", 0.3322, 0.0682, 0.9312], ["Ta", 0.7442, 0.2495, 0.934], ["O", 0.7668, 0.4977, 0.5913], ["O", 0.3516, 0.5946, 0.9208], ["O", 0.1589, 0.9242, 0.9316], ["Zr", 0.2508, 0.7507, 0.9364], ["O", 0.5998, 0.1788, 0.9708], ["O", 0.0327, 0.8529, 0.5918], ["O", 0.5345, 0.288, 0.8109], ["O", 0.392, 0.3259, 0.4706], ["Zr", 0.1285, 0.0959, 0.5461], ["O", 0.4559, 0.8, 0.5903], ["O", 0.01, 0.7518, 0.805], ["Zr", 0.3262, 0.0579, 0.6703], ["O", 0.6515, 0.4163, 0.9392], ["O", 0.4419, 0.4952, 0.8504], ["O", 0.0766, 0.2012, 0.7826], ["Zr", 0.302, 0.5093, 0.6837], ["O", 0.8911, 0.4279, 0.482], ["O", 0.8309, 0.0973, 0.9445], ["O", 0.6169, 0.0342, 0.8152], ["O", 0.857, 0.6048, 0.9369], ["O", 0.2518, 0.9778, 0.7645], ["Ta", 0.812, 0.439, 0.7411], ["Ta", 0.4032, 0.4063, 0.523], ["O", 0.9292, 0.6896, 0.5048], ["O", 0.6552, 0.9241, 0.9477], ["Ta", 0.1798, 0.5721, 0.5789], ["O", 0.464, 0.9565, 0.8698], ["O", 0.8433, 0.094, 0.6829], ["O", 0.4022, 0.8844, 0.6837], ["Zr", 0.5317, 0.2771, 0.7411], ["O", 0.6404, 0.291, 0.6788], ["O", 0.4772, 0.8129, 0.7851], ["Zr", 0.8333, 0.5608, 0.531], ["O", 0.7777, 0.9784, 0.5539], ["O", 0.1692, 0.9516, 0.6591], ["O", 0.4269, 0.1708, 0.6338], ["O", 0.0761, 0.1148, 0.9735], ["O", 0.0178, 0.5561, 0.5697], ["O", 0.9418, 0.298, 0.6278], ["Zr", 0.1096, 0.2843, 0.6501], ["Ta", 0.8, 0.6227, 0.6342], ["O", 0.0916, 0.6864, 0.9662], ["Zr", 0.8877, 0.1403, 0.7534], ["Ta", 0.7858, 0.1462, 0.5521], ["Zr", 0.9079, 0.8452, 0.5389], ["O", 0.8837, 0.8657, 0.973], ["O", 0.1455, 0.5971, 0.4702], ["Ta", 0.5955, 0.8703, 0.8252], ["O", 0.9506, 0.1708, 0.5525], ["O", 0.08, 0.9633, 0.8518], ["Ta", 0.2417, 0.1526, 0.7643], ["O", 0.1351, 0.4497, 0.9542], ["O", 0.1289, 0.6356, 0.8859], ["O", 0.8517, 0.3247, 0.7928], ["O", 0.491, 0.9496, 0.5138], ["O", 0.1941, 0.1881, 0.499], ["O", 0.265, 0.9709, 0.5614], ["O", 0.1958, 0.4392, 0.6313], ["Zr", 0.33, 0.8127, 0.7429], ["O", 0.1886, 0.1807, 0.7013], ["O", 0.8138, 0.718, 0.5782], ["Zr", 0.477, 0.7158, 0.6473], ["Zr", 0.7546, 0.7755, 0.9229], ["O", 0.2908, 0.1511, 0.8311], ["Ta", 0.3656, 0.8513, 0.5404], ["Zr", 0.0807, 0.6415, 0.755], ["O", 0.2536, 0.7019, 0.5478], ["Zr", 0.9838, 0.2783, 0.8423], ["O", 0.2216, 0.4261, 0.838], ["O", 0.2908, 0.7972, 0.8717], ["O", 0.4189, 0.3686, 0.6916], ["O", 0.8069, 0.4946, 0.6794], ["O", 0.0373, 0.9679, 0.5083], ["O", 0.695, 0.6266, 0.4811], ["Ta", 0.9325, 0.8966, 0.8166], ["O", 0.7259, 0.2226, 0.5023], ["O", 0.6305, 0.6608, 0.9673], ["O", 0.8691, 0.3317, 0.9695], ["O", 0.3978, 0.3878, 0.9778], ["Ta", 0.8051, 0.2411, 0.6593], ["O", 0.44, 0.5374, 0.6305], ["O", 0.6565, 0.6976, 0.6543], ["O", 0.9052, 0.3007, 0.7124], ["Zr", 0.6961, 0.1951, 0.8274], ["O", 0.2085, 0.6766, 0.6337], ["O", 0.8669, 0.1031, 0.822], ["O", 0.6971, 0.1805, 0.7555]]}, "structure_after_r2scan": {"lattice_angstrom": [[10.9, 0.0, 0.0], [0.0, 10.9, 0.0], [0.0, 0.0, 30.396]], "sites_fractional": [["Ga", 0.9781, 0.9712, 0.4499], ["Ga", 0.2578, 0.2403, 0.4473], ["Ga", 0.0175, 0.5127, 0.4458], ["Ga", 0.2334, 0.7186, 0.4444], ["Ga", 0.4631, 0.944, 0.4537], ["Ga", 0.7929, 0.2983, 0.4527], ["Ga", 0.5537, 0.5529, 0.4506], ["Ga", 0.7692, 0.7487, 0.445], ["P", 0.1303, 0.3677, 0.4043], ["P", 0.3774, 0.1046, 0.4071], ["P", 0.1201, 0.8685, 0.4042], ["P", 0.3882, 0.6219, 0.4029], ["P", 0.6348, 0.3847, 0.4089], ["P", 0.8823, 0.1341, 0.4095], ["P", 0.6195, 0.8668, 0.4064], ["P", 0.8852, 0.6244, 0.3992], ["Ga", 0.0025, 0.2485, 0.3591], ["Ga", 0.2467, 0.9959, 0.3594], ["Ga", 0.002, 0.7522, 0.3561], ["Ga", 0.2547, 0.497, 0.3598], ["Ga", 0.5021, 0.248, 0.3628], ["Ga", 0.7478, 0.0042, 0.3627], ["Ga", 0.5, 0.7511, 0.3573], ["Ga", 0.7516, 0.501, 0.3583], ["P", 0.125, 0.125, 0.3138], ["P", 0.375, 0.375, 0.3138], ["P", 0.125, 0.625, 0.3138], ["P", 0.375, 0.875, 0.3138], ["P", 0.625, 0.125, 0.3138], ["P", 0.875, 0.375, 0.3138], ["P", 0.625, 0.625, 0.3138], ["P", 0.875, 0.875, 0.3138], ["Ga", 0.0, 0.0, 0.269], ["Ga", 0.25, 0.25, 0.269], ["Ga", 0.0, 0.5, 0.269], ["Ga", 0.25, 0.75, 0.269], ["Ga", 0.5, 0.0, 0.269], ["Ga", 0.75, 0.25, 0.269], ["Ga", 0.5, 0.5, 0.269], ["Ga", 0.75, 0.75, 0.269], ["P", 0.125, 0.375, 0.2241], ["P", 0.375, 0.125, 0.2241], ["P", 0.125, 0.875, 0.2241], ["P", 0.375, 0.625, 0.2241], ["P", 0.625, 0.375, 0.2241], ["P", 0.875, 0.125, 0.2241], ["P", 0.625, 0.875, 0.2241], ["P", 0.875, 0.625, 0.2241], ["Ga", 0.0, 0.25, 0.1793], ["Ga", 0.25, 0.0, 0.1793], ["Ga", 0.0, 0.75, 0.1793], ["Ga", 0.25, 0.5, 0.1793], ["Ga", 0.5, 0.25, 0.1793], ["Ga", 0.75, 0.0, 0.1793], ["Ga", 0.5, 0.75, 0.1793], ["Ga", 0.75, 0.5, 0.1793], ["P", 0.125, 0.125, 0.1345], ["P", 0.375, 0.375, 0.1345], ["P", 0.125, 0.625, 0.1345], ["P", 0.375, 0.875, 0.1345], ["P", 0.625, 0.125, 0.1345], ["P", 0.875, 0.375, 0.1345], ["P", 0.625, 0.625, 0.1345], ["P", 0.875, 0.875, 0.1345], ["Ga", 0.9993, 0.003, 0.0895], ["Ga", 0.2489, 0.2474, 0.0902], ["Ga", 0.9962, 0.5027, 0.0887], ["Ga", 0.2475, 0.7546, 0.0873], ["Ga", 0.4968, 0.0022, 0.0882], ["Ga", 0.7444, 0.2566, 0.0895], ["Ga", 0.4961, 0.5052, 0.0888], ["Ga", 0.7482, 0.7499, 0.0894], ["P", 0.1175, 0.3657, 0.0464], ["P", 0.3671, 0.1279, 0.0402], ["P", 0.1336, 0.8943, 0.0423], ["P", 0.3665, 0.6239, 0.0404], ["P", 0.6352, 0.3981, 0.0442], ["P", 0.864, 0.1233, 0.0467], ["P", 0.6265, 0.8788, 0.045], ["P", 0.869, 0.6254, 0.0414], ["Ga", 0.9874, 0.2441, 0.0014], ["Ga", 0.2262, 0.0414, 0.9838], ["Ga", 0.9903, 0.773, 0.0064], ["Ga", 0.2508, 0.4683, 0.9998], ["Ga", 0.4954, 0.2757, 0.0088], ["Ga", 0.7664, 0.9892, 0.9953], ["Ga", 0.5068, 0.7527, 0.9995], ["Ga", 0.7358, 0.535, 0.983], ["Ta", 0.0249, 0.5515, 0.9212], ["Ta", 0.3685, 0.3394, 0.8351], ["O", 0.9507, 0.9834, 0.7584], ["O", 0.3358, 0.8273, 0.4755], ["O", 0.8714, 0.8946, 0.8834], ["O", 0.3941, 0.8407, 0.9652], ["O", 0.4167, 0.3057, 0.894], ["O", 0.8936, 0.5883, 0.754], ["O", 0.6304, 0.1551, 0.8886], ["O", 0.2475, 0.4414, 0.5483], ["Zr", 0.2872, 0.6182, 0.8487], ["Zr", 0.9883, 0.0196, 0.917], ["O", 0.7203, 0.2177, 0.6028], ["O", 0.802, 0.2952, 0.8752], ["O", 0.9345, 0.7081, 0.6589], ["O", 0.3331, 0.3162, 0.7705], ["O", 0.7568, 0.8671, 0.8057], ["O", 0.0309, 0.1797, 0.8892], ["O", 0.1572, 0.1759, 0.6092], ["Zr", 0.4883, 0.3451, 0.6322], ["O", 0.4712, 0.5554, 0.5049], ["Ta", 0.0844, 0.8091, 0.6481], ["O", 0.2444, 0.6855, 0.7878], ["O", 0.6435, 0.451, 0.7472], ["O", 0.4069, 0.138, 0.7256], ["O", 0.1453, 0.5091, 0.7254], ["Zr", 0.4736, 0.4645, 0.92], ["O", 0.9887, 0.4477, 0.8744], ["O", 0.6318, 0.7822, 0.874], ["Zr", 0.263, 0.9951, 0.8718], ["Zr", 0.5183, 0.047, 0.9252], ["O", 0.8406, 0.8858, 0.4707], ["O", 0.1358, 0.7766, 0.7148], ["O", 0.3831, 0.6682, 0.7067], ["O", 0.5005, 0.3463, 0.5656], ["O", 0.3314, 0.0748, 0.9307], ["Ta", 0.7434, 0.2572, 0.9326], ["O", 0.7638, 0.4973, 0.5888], ["O", 0.3515, 0.6058, 0.9201], ["O", 0.1575, 0.9318, 0.9306], ["Zr", 0.2491, 0.7606, 0.9364], ["O", 0.5952, 0.1893, 0.968], ["O", 0.0257, 0.8557, 0.5927], ["O", 0.5348, 0.3041, 0.8091], ["O", 0.3913, 0.3259, 0.4714], ["Zr", 0.1254, 0.0985, 0.5469], ["O", 0.4545, 0.8039, 0.5908], ["O", 0.999, 0.7656, 0.8053], ["Zr", 0.3189, 0.0664, 0.6708], ["O", 0.6524, 0.4245, 0.9383], ["O", 0.4434, 0.5063, 0.8501], ["O", 0.0749, 0.2114, 0.783], ["Zr", 0.2877, 0.5218, 0.6858], ["O", 0.8895, 0.4284, 0.4812], ["O", 0.8278, 0.1048, 0.9447], ["O", 0.6048, 0.0496, 0.8097], ["O", 0.857, 0.6156, 0.935], ["O", 0.2536, 0.988, 0.764], ["Ta", 0.8117, 0.4471, 0.7409], ["Ta", 0.4002, 0.4123, 0.5226], ["O", 0.9237, 0.6916, 0.5037], ["O", 0.6524, 0.9314, 0.948], ["Ta", 0.1766, 0.5755, 0.5798], ["O", 0.4628, 0.9686, 0.8683], ["O", 0.8392, 0.1276, 0.6814], ["O", 0.3982, 0.8929, 0.6841], ["Zr", 0.5281, 0.2898, 0.7393], ["O", 0.6228, 0.2996, 0.6747], ["O", 0.4753, 0.8191, 0.7849], ["Zr", 0.8298, 0.5595, 0.5288], ["O", 0.7755, 0.9786, 0.5531], ["O", 0.164, 0.9566, 0.6587], ["O", 0.406, 0.186, 0.6333], ["O", 0.0757, 0.1193, 0.973], ["O", 0.016, 0.5609, 0.5689], ["O", 0.9401, 0.3165, 0.6234], ["Zr", 0.0981, 0.2895, 0.6515], ["Ta", 0.796, 0.6228, 0.6318], ["O", 0.0903, 0.694, 0.9651], ["Zr", 0.8874, 0.1553, 0.7498], ["Ta", 0.7844, 0.1471, 0.551], ["Zr", 0.9047, 0.8472, 0.5387], ["O", 0.8842, 0.8742, 0.9713], ["O", 0.1445, 0.5974, 0.4698], ["Ta", 0.5893, 0.8864, 0.8244], ["O", 0.9483, 0.1738, 0.5501], ["O", 0.077, 0.9756, 0.851], ["Ta", 0.2394, 0.1638, 0.7653], ["O", 0.1349, 0.4582, 0.9533], ["O", 0.1294, 0.6443, 0.8851], ["O", 0.8525, 0.3412, 0.7914], ["O", 0.4886, 0.9522, 0.5138], ["O", 0.1924, 0.1886, 0.4995], ["O", 0.2631, 0.9739, 0.5618], ["O", 0.1875, 0.4451, 0.6333], ["Zr", 0.3266, 0.8212, 0.744], ["O", 0.1822, 0.1853, 0.7025], ["O", 0.8096, 0.7187, 0.5781], ["Zr", 0.4727, 0.7233, 0.6482], ["Zr", 0.7528, 0.7849, 0.9221], ["O", 0.2893, 0.1626, 0.8313], ["Ta", 0.3641, 0.8548, 0.5408], ["Zr", 0.0708, 0.6567, 0.7565], ["O", 0.2514, 0.7046, 0.5487], ["Zr", 0.9803, 0.2868, 0.8425], ["O", 0.2247, 0.4395, 0.8376], ["O", 0.2896, 0.8085, 0.8714], ["O", 0.4059, 0.3838, 0.6934], ["O", 0.7974, 0.475, 0.6741], ["O", 0.037, 0.967, 0.5088], ["O", 0.6932, 0.6242, 0.4803], ["Ta", 0.9279, 0.9153, 0.8158], ["O", 0.723, 0.2234, 0.5012], ["O", 0.628, 0.6671, 0.9651], ["O", 0.8701, 0.3361, 0.9675], ["O", 0.3974, 0.3959, 0.9769], ["Ta", 0.7998, 0.2768, 0.6565], ["O", 0.4251, 0.5481, 0.6303], ["O", 0.6524, 0.6932, 0.6535], ["O", 0.919, 0.318, 0.7113], ["Zr", 0.6916, 0.204, 0.8256], ["O", 0.1998, 0.6828, 0.6348], ["O", 0.8621, 0.1159, 0.8193], ["O", 0.6979, 0.2003, 0.7531]]}, "definitions": "The barrier for holes is the channel's valence edge less the insulator's, and that for electrons is the insulator's conduction edge less the channel's. By our own rule, the glass's valence edge passes over one filled level for every 20 anions, which in oxides usually puts it 0.2 to 0.7 eV under the highest, and with nitrogen can put it further. Its conduction edge passes over up to as many empty levels that are spread over fewer than ten atoms.", "run_times": ["r²SCAN and HSE06 on the channel's crystal in our DFT code (8 atoms): 15 s on 16 vCPUs (AMD EPYC).", "melt, quench and vibrations of the glass with PET-MAD, 6 runs (96 atoms): 2,016 to 2,925 s each on 4 vCPUs (AMD EPYC).", "r²SCAN relaxation of the glass in our DFT code, 6 runs (96 atoms): 234 to 653 s each on 16 vCPUs (AMD EPYC, Intel Xeon).", "levels of the glass in our DFT code, once with HSE06 and twice with dielectric-dependent PBE0, 6 runs (96 atoms): 194 to 673 s each on 16 vCPUs (AMD EPYC, Intel Xeon).", "melt and quench of the insulator on the channel with PET-MAD, 10 runs (212 atoms): 837 to 1,239 s each on 16 vCPUs (AMD EPYC).", "r²SCAN relaxation of the stack in our DFT code, 10 runs (212 atoms): 173 to 340 s each on 16 vCPUs (AMD EPYC, Intel Xeon)."]}